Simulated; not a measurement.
{"formula": "BaTe2", "space_group": "I4/mcm", "property": "point defect", "of": {"defect": "F on Te's site"}, "method": {"name": "HSE06 supercell at one k-point, with the atoms held where r²SCAN+rVV10 left them after a search in PBEsol, and corrected for its size", "program": "VASP 6.6.1, with our DFT code for the band gap and the permittivities, and pydefect 0.10.1 for the correction", "known_error": "Twenty donors' levels were 0.13 eV from measured ones on average, but the eight deeper than 0.1 eV were 0.3 off and the worst 1.2."}, "notes": ["Charges from +1 to −1 were calculated, in a supercell of 48 atoms whose images lie 13.5 Å apart. There, at one mean-value k-point, away from Γ, VASP relaxed nine defect structures with PBEsol, and then, with r²SCAN+rVV10, the best at each charge that the defect held. A relaxation stops, often at its first step in the second functional, once it is predicted to gain under 4 meV more in the first or 8 meV in the second, and that gain is counted. One that runs out of steps may have up to 50 meV left. The size correction (after Kumagai and Oba) uses a static permittivity of 9.6 to 11.8 by axis.", "Only the nearest neighbours are listed, so longer bonds may be left out.", "The remaining notes are on the crystal's structure and ground state.", "Without spin–orbit coupling, a narrow gap in r²SCAN+rVV10 of a compound of Sb, Te, Hg or Tl can be too wide as well as too narrow."], "caution": "Some of these results are doubtful; see the notes after them.", "values": {"host_band_gap_eV": 1.12, "stable_charges": null, "transition_levels": [{"charges": "0/-1", "above_valence_band_eV": null, "below_conduction_band_eV": null}]}, "structure": {"cell": {"a": 7.204, "c": 8.925}, "sites": [["Ba", "4a", 0, 0, 0.25], ["Te", "8h", 0.1368, 0.6368, 0]], "relaxed_in": "r²SCAN+rVV10", "starting_structure": "a calculated one from the Materials Project"}, "ground_state": {"method": "r²SCAN+rVV10", "program": "our DFT code", "energy_above_hull_meV_per_atom": 0, "magnetic_order": "none"}, "notes_on_the_results": {"notes": ["VASP then ran HSE06 on two of the defect's structures and on the perfect cell, with the atoms held. Those are the states that were stable in r²SCAN or might become so, and the hybrid hasn't tested any other charge. The valence-band top is the perfect cell's highest level, moved by r²SCAN's step from its k-point to the true top, and the gap of 1.1 eV is HSE06's by our DFT code. These values leave out spin–orbit coupling, which narrows the ground state's gap by 0.05 eV.", "As the Fermi level rises through the gap, the defect's charge seems to go from 0 to −1. (0/−1) isn't settled, and came out shallow: no deeper state of its hole was found, and a hydrogen-like model with a calculated band mass of 0.39 free-electron masses binds it by roughly 0.044 eV. No positive state was found to be stable in the gap.", "Counting from the valence-band top, the study from r²SCAN+rVV10's energies, in the same gap, has (0/−1) shallow, about 0.044 eV from the valence-band top by a hydrogen-like model. Not all of that study's levels are settled.", "At a charge of −1, it has 2 Ba at 2.45 Å, where Te had 1 Te at 2.79 Å (of which 1 Te is now 3.42 Å away), and lies 1.6 Å off the site.", "In HSE06 some of the charge is in a band at a charge of 0, so that state is left out.", "These further numbers aren't settled. A state at a charge of 0 isn't counted, since some of the charge is in a band. If it is counted, then by HSE06's own states, at 0 and −1, (0/−1) lies 0.29 eV inside the valence band. The energy of so spread a hole depends on the cell. At its one k-point, the perfect crystal's highest filled level lies 0.47 eV below the valence-band top, and the hole gains up to 0.07 eV by exchange with itself.", "The study in r²SCAN has this doubt. By a count of its electrons it could be a donor, but no run at a positive charge gave a state that is counted. r²SCAN's valence band lies above HSE06's, and may cover a donor level. So any level near that band may be wrong, and a positive charge may be stable.", "The remaining notes are on the crystal's structure and ground state.", "Learned potentials relaxed some other structures of this formula and put them higher, and DFT didn't calculate them, so one may still be lower."]}, "run_times": {"this_property": ["Our DFT code, r²SCAN single point, 2 runs (6 atoms): 7 s (75 k-points) and 7 s (192 k-points) on 4 vCPUs (AMD EPYC).", "Our DFT code, r²SCAN single point with band energies, 3 runs (6 atoms, 5×5×5 k-mesh): from 7 s (bands at 11 k-points) to 12 s (bands at 59 k-points) on 4 vCPUs (AMD EPYC), summing to 27 s.", "Our DFT code, HSE06 single point with band energies (6 atoms, 75 k-points, bands at 5 k-points): 80 s on 16 vCPUs (AMD EPYC).", "Our DFT code, r²SCAN DFPT Γ-point phonons, permittivity and Born charges with their ground state (6 atoms, 75 k-points, 7×7×7 k-mesh for the density and further k-points of its own for the field's response): 44 s on 16 vCPUs (AMD EPYC).", "pydefect, finite-size charge corrections, 9 runs: 2 to 3 s each on 4 vCPUs, summing to 19 s.", "Its runs, timed or not, include those on the perfect crystal, and the semilocal search for the defect's structures."]}}